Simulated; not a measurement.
{"formula": "CeYbSi2O7", "space_group": "C2", "property": "relaxed structure and formation energy", "method": {"name": "r²SCAN+U (U = 1 eV on Ce)", "program": "dft", "known_error": "On oxides and halides of Ce and uranium in our tests, it missed measured formation enthalpies by 0.04 eV per atom on average."}, "notes": ["A learned potential took the relaxation's first steps, and DFT finished it. No distortion of lower symmetry was looked for, except any that an order of spins or orbitals brings, so the crystal may be unstable against one.", "The hull is built from a list of measured and predicted phases of these elements, in the same method. Most of those were relaxed by a learned potential and then loosely by DFT, which in a few left the potential's cell as it was.", "The energies of the metals with a U, and of O₂, F₂ and Cl₂, each have a shift that is fitted to measured formation enthalpies.", "The states at the Fermi level are averaged over about 0.1 eV.", "A label such as O1 counts that element's sites, in the structure's order.", "Our list of phases has no other structure of this formula, so none was compared.", "r²SCAN binds trivalent Yb too weakly, by about 0.6 eV for each Yb atom beyond its usual error, and divalent YbCl₂ by 0.4, in our tests against measurement. It also puts Yb's filled 4f levels too high, which narrows the gap of a compound of divalent Yb or closes it.", "The electrons with a U may settle in several states, and this is the lowest that a search found in this cell. The moment on Ce is the spin alone, without the orbital moment, which opposes the spin and is usually larger.", "r²SCAN+U can choose the wrong magnetic order, or give one to a crystal that really has none."], "caution": "Some of these results are doubtful; see the notes after them.", "values": {"formation_energy_eV_per_atom": -3.476, "energy_above_hull_meV_per_atom": 2, "band_gap_eV": 0.0, "states_at_fermi_level_per_eV_per_atom": 0.9, "unenhanced_sommerfeld_coefficient_mJ_per_K2_per_mol_of_atoms": 2.11, "density_g_per_cm3": 5.41, "volume_Å3_per_atom": 13.42, "magnetic_order": "antiferromagnetic", "kind_of_order_is_decided_in_this_method": true, "net_moment_μB_per_formula_unit": 0.0, "dimensions_of_bonding": 3, "is_polar": true, "nearest_neighbours_Å": {"Si–O": 1.62, "Yb–O": 2.25, "Ce–O": 2.32}, "neighbours": {"Ce": "6 O (4 at 2.32 and 2 at 2.47 Å)", "Yb": "6 O (2 at 2.25, 2 at 2.26 and 2 at 2.28 Å) [YbO₆ octahedron, angles 80 to 114°]", "Si": "4 O (1 at 1.62, 2 at 1.63 and 1 at 1.65 Å) [SiO₄ tetrahedron, angles 105 to 112°]", "O1": "2 Si at 1.65 Å (163° apart)", "O2, O3 and O4": "1 Si at 1.62 to 1.63 Å, 1 Yb at 2.25 to 2.28 Å and 1 Ce at 2.32 to 2.47 Å"}, "shortest_distances_of_other_pairs_Å": {"Si–Si": 3.26, "Ce–Si": 3.5, "Yb–Si": 3.51, "Ce–Yb": 3.56}, "lowest_mixture_of_other_formulas": [{"formula": "Ce2Si2O7", "space_group": "P4_1", "share_of_atoms": 0.5, "formation_energy_eV_per_atom": -3.567}, {"formula": "Yb2Si2O7", "space_group": "C2/m", "share_of_atoms": 0.5, "formation_energy_eV_per_atom": -3.389, "structure_is_from": "the Materials Project"}], "energy_above_that_mixture_meV_per_atom": 2}, "structure": {"cell": {"a": 6.998, "b": 9.099, "c": 4.729, "beta": 101.33}, "sites": [["Ce", "2a", 0, 0, 0], ["Yb", "2a", 0, 0.3909, 0], ["Si", "4c", 0.2148, 0.7026, 0.4156], ["O", "2b", 0, 0.7292, 0.5], ["O", "4c", 0.1262, 0.1987, 0.2845], ["O", "4c", 0.2487, 0.8455, 0.2225], ["O", "4c", 0.22, 0.552, 0.2313]], "relaxed_in": "r²SCAN+U (U = 1 eV on Ce)", "before_relaxation": {"source": "a calculated one from the Alexandria database", "space_group": "C2", "cell": {"a": 6.98, "b": 9.122, "c": 4.797, "beta": 101.76}, "sites": [["Ce", "2a", 0, 0, 0], ["Yb", "2a", 0, 0.3862, 0], ["Si", "4c", 0.2154, 0.6878, 0.4131], ["O", "2b", 0, 0.6757, 0.5], ["O", "4c", 0.1227, 0.1892, 0.2855], ["O", "4c", 0.2245, 0.8386, 0.2265], ["O", "4c", 0.2435, 0.5426, 0.2216]]}}, "notes_on_the_results": {"notes": ["The crystal's relaxation moved far from the starting structure.", "Through its 6 O, Ce shares edges with 3 Yb, and corners with 6 Si. Through its 6 O, Yb shares edges with 3 Ce, and corners with 6 Si. Through its 4 O, Si shares corners with 3 Ce, 3 Yb and 1 Si (Si–O–Si 163°).", "The formation energy is relative to Ce's fitted energy, fcc Yb, diamond Si and O₂'s fitted energy.", "The relaxed crystal is itself among the listed phases, one from Alexandria.", "Occupations of the f shells' natural orbitals, out of 1 for each spin, with U = 1 eV on Ce: Ce, majority 0.78, 0.05 × 2, 0.03, 0.02, 0.01 × 2 and minority 0.04, 0.03, 0.02 × 2, 0.01 × 2, 0.00.", "Any gap is under 0.05 eV. Its Fermi level lies less than 0.1 eV above a gap of about 0.9 eV, with 2 electrons between them for every 22 atoms, and less than 0.1 eV below a gap of about 1.7 eV, with 2 holes between them for every 22 atoms.", "Its bands and formation energy have no values with spin–orbit coupling, since the further runs for that didn't find the crystal's magnetic state again. Those runs have no gap, with the coupling or without it.", "The crystal comes out as a metal with its U, which suits insulators: a U favours moments, and an order of charges or orbitals that would open a gap can be missed."]}, "run_times": {"relaxation_and_ground_state": ["The learned potential PET-MAD, first guess at the structure, which DFT may not use (11 atoms): 14 s on 4 vCPUs (AMD EPYC).", "r²SCAN+U single point, 3 runs (11 atoms): from 5.4 min (200 k-points, light settings) to 12 min (75 k-points, spin-polarised) on 4 vCPUs (Intel Xeon), summing to 26 min.", "r²SCAN+U single point, 22 runs (spin-polarised): from 2.1 min (11 atoms, 192 k-points, light settings) to 47 min (44 atoms, 60 k-points, light settings) on 16 vCPUs, summing to 4.9 h.", "r²SCAN+U single point, 3 runs (22 atoms, 336 k-points, spin-polarised): 26 to 41 min each on 32 vCPUs (Intel Xeon), summing to 94 min.", "r²SCAN+U search for the lowest filling of the orbitals, 2 runs (spin-polarised, light settings): 69 s (11 atoms, 16 k-points) and 33 min (22 atoms, 12 k-points) on 4 vCPUs (Intel Xeon).", "r²SCAN+U relaxation, with its SCF unconverged, 5 runs (spin-polarised): from 1.8 min (11 atoms, 288 k-points) to 16 min (22 atoms, 144 k-points) on 16 vCPUs, summing to 37 min.", "r²SCAN+U relaxation (11 atoms, 288 k-points, spin-polarised, 8 steps): 26 min on 16 vCPUs (Intel Xeon).", "r²SCAN+U relaxation, 4 runs (spin-polarised): from 9.1 min (11 atoms, 648 k-points, 2 steps) to 32 min (22 atoms, 144 k-points, 7 steps) on 32 vCPUs (Intel Xeon), summing to 73 min.", "r²SCAN+U single point, with its SCF unconverged, 9 runs (spin-polarised): from 2.1 min (22 atoms, 96 k-points, light settings) to 59 min (44 atoms, 60 k-points, light settings) on 16 vCPUs, summing to 2.8 h.", "r²SCAN+U single point with band energies, with its SCF unconverged, 2 runs (22 atoms, 336 k-points, bands at 425 k-points, spin-polarised): 23 to 27 min each on 16 vCPUs.", "r²SCAN+U single point with band energies (22 atoms, 336 k-points, bands at 425 k-points, spin-polarised): 24 min on 32 vCPUs (Intel Xeon).", "r²SCAN+U single point with density of states (22 atoms, 72 k-points, 576-point k-mesh for the density of states, spin-polarised): 28 min on 16 vCPUs (Intel Xeon).", "r²SCAN+U+SOC single point with density of states, with its SCF unconverged (22 atoms, 72 k-points, 576-point k-mesh for the density of states): 12 min on 16 vCPUs (AMD EPYC).", "r²SCAN+U+SOC single point with density of states (22 atoms, 72 k-points, 576-point k-mesh for the density of states): 63 min on 32 vCPUs (Intel Xeon).", "Together these used 303 vCPU-hours."]}}